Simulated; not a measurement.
{"formula": "NbCoB2", "space_group": "Pnma", "property": "phonon spectrum", "method": {"name": "harmonic phonons by finite displacements in r²SCAN", "program": "The DFT code for the forces and phonopy 4.13 for the interpolation, with our own scripts for the force constants and sums", "known_error": "In our tests on crystals that r²SCAN makes magnetic metals, the highest optical frequency at Γ, without any longitudinal shift, was typically 4% from the measured one and at worst 19% (12 crystals), but it gave a stable ferromagnet (hcp Co) a large imaginary mode in two programs."}, "notes": ["The force constants are from frozen waves at 12 distinct wavevectors, on a superlattice that is at least 12 Å across.", "The electrons are smeared by 0.15 eV, which weakens any anomaly that comes from the Fermi surface.", "The sums over the modes are given whether or not the crystal survives to each temperature, and leave out anharmonicity, thermal expansion, the electrons' part and the spins' part.", "The k-points can move a metal's low modes far: in our tests a denser mesh raised one by half in one metal, and made a large imaginary one real in another.", "The spectrum is that of this magnetic state, and weak moments that the real metal lacks could hide an instability.", "An instability that the Fermi surface causes between the calculated wavevectors could be missed, as could a weak one to a uniform strain.", "The Debye temperature is that of a Debye spectrum with the same mean frequency, and can lie far from the usual one, which rests on the sound waves.", "The dispersion's lines are in the reciprocal axes of the conventional cell, and run from Γ up to the wave that doubles the primitive cell. A point with * is interpolated, which is least sure for the lowest branches, and can make a real mode imaginary.", "Wavevectors q are in the reciprocal axes of the conventional cell.", "The remaining notes are on the crystal's structure and ground state.", "A real form can lie above another if it is made at high pressure or temperature. DFT can also misrank two forms, as r²SCAN puts rutile above anatase, and hcp Co above bcc.", "r²SCAN puts the magnetic metals Cr, Fe and Co too low in energy beside many of their compounds, so one that has been made can seem unstable, most of all where that element is among its competing phases.", "r²SCAN can give a metal moments that are too large, or that the real one lacks, and can choose the wrong order."], "structure": {"cell": {"a": 6.061, "b": 3.082, "c": 8.213}, "sites": [["Nb", "4c", 0.1328, 0.25, 0.1323], ["Co", "4c", 0.4956, 0.25, 0.8871], ["B", "4c", 0.168, 0.25, 0.8302], ["B", "4c", 0.2425, 0.25, 0.4226]], "relaxed_in": "r²SCAN", "starting_structure": "a measured one from the Crystallography Open Database"}, "values": {"has_imaginary_modes": false, "highest_frequency_cm-1": 771, "optical_frequencies_at_gamma_cm-1": [137, 147, 174, 179, 179, 193, 193, 196, 209, 210, 226, 231, 236, 252, 265, 266, 273, 273, 277, 301, 309, 418, 428, 433, 442, 482, 484, 497, 505, 541, 543, 567, 569, 572, 574, 579, 605, 696, 696, 704, 709, 743, 747, 752, 758], "frequencies_at_zone_boundary_cm-1": {"q = (0, 0, 1/2)": [82, 82, 107, 107, 157, 157, 167, 167, 196, 196, 196, 196, 217, 217, 236, 236, 249, 249, 264, 264, 275, 275, 315, 315, 428, 428, 434, 434, 485, 485, 500, 500, 541, 541, 563, 563, 575, 575, 595, 595, 696, 696, 709, 709, 746, 746, 755, 755], "q = (1/2, 0, 0)": [106, 106, 134, 134, 166, 166, 190, 190, 191, 191, 212, 212, 214, 214, 237, 237, 243, 243, 262, 262, 267, 267, 305, 305, 427, 427, 440, 440, 484, 484, 507, 507, 539, 539, 550, 550, 575, 575, 592, 592, 699, 699, 709, 709, 743, 743, 760, 760], "q = (1/2, 1/2, 0)": [132, 132, 132, 132, 200, 200, 200, 200, 215, 215, 215, 215, 231, 231, 231, 231, 260, 260, 260, 260, 294, 294, 294, 294, 505, 505, 505, 505, 527, 527, 527, 527, 549, 549, 549, 549, 613, 613, 613, 613, 692, 692, 692, 692, 750, 750, 750, 750], "q = (1/2, 1/2, 1/2)": [133, 133, 133, 133, 202, 202, 202, 202, 210, 210, 210, 210, 233, 233, 233, 233, 261, 261, 261, 261, 293, 293, 293, 293, 511, 511, 511, 511, 523, 523, 523, 523, 546, 546, 546, 546, 613, 613, 613, 613, 692, 692, 692, 692, 749, 749, 749, 749], "q = (0, 1/2, 0)": [139, 139, 162, 162, 193, 193, 206, 206, 215, 215, 218, 218, 241, 241, 242, 242, 252, 252, 266, 266, 285, 285, 293, 293, 506, 506, 508, 508, 523, 523, 527, 527, 542, 542, 554, 554, 609, 609, 618, 618, 685, 685, 692, 692, 747, 747, 750, 750], "q = (0, 1/2, 1/2)": [144, 144, 159, 159, 194, 194, 207, 207, 212, 212, 214, 214, 241, 241, 241, 241, 258, 258, 267, 267, 287, 287, 290, 290, 513, 513, 514, 514, 520, 520, 523, 523, 544, 544, 548, 548, 611, 611, 617, 617, 686, 686, 692, 692, 748, 748, 749, 749], "q = (1/2, 0, 1/2)": [146, 146, 152, 152, 154, 154, 165, 165, 178, 178, 207, 207, 222, 222, 238, 238, 244, 244, 254, 254, 267, 267, 309, 309, 433, 433, 434, 434, 495, 495, 497, 497, 541, 541, 548, 548, 578, 578, 592, 592, 701, 701, 708, 708, 743, 743, 759, 759]}, "dispersion_cm-1": {"(ζ, 0, 0)": {"ζ = 0": [0, 0, 0, 137, 147, 174, 179, 179, 193, 193, 196, 209, 210, 226, 231, 236, 252, 265, 266, 273, 273, 277, 301, 309, 418, 428, 433, 442, 482, 484, 497, 505, 541, 543, 567, 569, 572, 574, 579, 605, 696, 696, 704, 709, 743, 747, 752, 758], "ζ = 1/4*": [57, 73, 106, 139, 151, 173, 177, 183, 188, 195, 203, 211, 213, 226, 230, 236, 248, 263, 266, 266, 268, 270, 303, 307, 422, 428, 435, 442, 483, 484, 501, 506, 539, 544, 554, 563, 572, 577, 581, 602, 697, 698, 705, 710, 742, 745, 756, 760], "ζ = 1/2": [106, 106, 134, 134, 166, 166, 190, 190, 191, 191, 212, 212, 214, 214, 237, 237, 243, 243, 262, 262, 267, 267, 305, 305, 427, 427, 440, 440, 484, 484, 507, 507, 539, 539, 550, 550, 575, 575, 592, 592, 699, 699, 709, 709, 743, 743, 760, 760]}, "(0, ζ, 0)": {"ζ = 0": [0, 0, 0, 137, 147, 174, 179, 179, 193, 193, 196, 209, 210, 226, 231, 236, 252, 265, 266, 273, 273, 277, 301, 309, 418, 428, 433, 442, 482, 484, 497, 505, 541, 543, 567, 569, 572, 574, 579, 605, 696, 696, 704, 709, 743, 747, 752, 758], "ζ = 1/4": [134, 138, 138, 155, 163, 179, 187, 190, 199, 201, 206, 207, 214, 219, 236, 237, 248, 251, 260, 269, 276, 283, 300, 306, 483, 490, 500, 503, 512, 513, 515, 519, 530, 546, 555, 557, 564, 565, 569, 592, 678, 685, 686, 687, 757, 759, 761, 769], "ζ = 1/2": [139, 139, 162, 162, 193, 193, 206, 206, 215, 215, 218, 218, 241, 241, 242, 242, 252, 252, 266, 266, 285, 285, 293, 293, 506, 506, 508, 508, 523, 523, 527, 527, 542, 542, 554, 554, 609, 609, 618, 618, 685, 685, 692, 692, 747, 747, 750, 750]}, "(0, 0, ζ)": {"ζ = 0": [0, 0, 0, 137, 147, 174, 179, 179, 193, 193, 196, 209, 210, 226, 231, 236, 252, 265, 266, 273, 273, 277, 301, 309, 418, 428, 433, 442, 482, 484, 497, 505, 541, 543, 567, 569, 572, 574, 579, 605, 696, 696, 704, 709, 743, 747, 752, 758], "ζ = 1/4*": [43, 56, 85, 116, 150, 159, 172, 185, 192, 197, 202, 208, 212, 216, 232, 237, 251, 257, 264, 265, 274, 277, 308, 313, 421, 429, 431, 440, 480, 492, 494, 504, 540, 543, 562, 566, 574, 575, 584, 603, 696, 696, 706, 710, 744, 747, 752, 757], "ζ = 1/2": [82, 82, 107, 107, 157, 157, 167, 167, 196, 196, 196, 196, 217, 217, 236, 236, 249, 249, 264, 264, 275, 275, 315, 315, 428, 428, 434, 434, 485, 485, 500, 500, 541, 541, 563, 563, 575, 575, 595, 595, 696, 696, 709, 709, 746, 746, 755, 755]}}, "density_of_states": {"bin_width_cm-1": 40, "percent_of_modes": [0, 0, 2, 5, 10, 15, 11, 6, 0, 0, 1, 2, 10, 11, 7, 2, 1, 8, 6, 2]}, "mean_frequency_cm-1": 406, "mean_frequency_by_element_cm-1": {"Nb": 208, "Co": 246, "B": 585}, "debye_temperature_of_the_mean_frequency_K": 778, "widest_gap_cm-1": 103, "branch_groups": [{"branches": 24, "range_cm-1": [0, 315], "kinetic_energy_percent": {"Nb": 49, "Co": 48}}, {"branches": 16, "range_cm-1": [418, 618], "kinetic_energy_percent": {"B": 96}}, {"branches": 4, "range_cm-1": [676, 710], "kinetic_energy_percent": {"B": 98}}, {"branches": 4, "range_cm-1": [742, 771], "kinetic_energy_percent": {"B": 99}}], "zero_point_energy_meV_per_atom": 75.4, "vibrational_free_energy_meV_per_atom": {"50 K": 75, "100 K": 75, "200 K": 68, "298 K": 55, "600 K": -20, "1000 K": -173}, "vibrational_entropy_J_per_K_mol_atoms": {"50 K": 0.4, "100 K": 2.9, "200 K": 9.7, "298 K": 16.0, "600 K": 30.5, "1000 K": 42.5}, "isochoric_heat_capacity_J_per_K_mol_atoms": {"50 K": 1.5, "100 K": 6.3, "200 K": 13.6, "298 K": 17.9, "600 K": 22.7, "1000 K": 24.1}, "isochoric_specific_heat_at_298_K_J_per_g_K": 0.414, "mean_on_site_force_constant_N_per_m": {"Nb": 258, "Co": 236, "B": 227}, "rms_displacement_along_one_axis_at_298_K_Å": {"Nb": 0.05, "Co": 0.057, "B": 0.062}, "rms_displacement_along_one_axis_at_0_K_Å": {"Nb": 0.031, "Co": 0.036, "B": 0.054}, "rms_displacement_by_axis_at_298_K_Å": {"Nb": {"a": 0.053, "b": 0.047, "c": 0.05}, "Co": {"a": 0.051, "b": 0.066, "c": 0.052}, "B": {"a": 0.063, "b": 0.059, "c": 0.064}}}, "ground_state": {"method": "r²SCAN", "program": "dft", "energy_above_hull_meV_per_atom": 18, "magnetic_order": "antiferromagnetic"}, "notes_on_the_results": {"notes": ["The zone's boundary is listed only where a wave doubles the cell. The softest mode there has 58% of its kinetic energy on Nb, 31% on Co and 11% on B, and moves the atoms mostly along a.", "The forces are those of its calculated antiferromagnetic order at 0 K.", "The remaining notes are on the crystal's structure and ground state.", "The crystal lies 18 meV per atom above another structure of this formula, one from our own calculations in space group Pnma too but with its atoms arranged differently."]}, "run_times": {"this_property": ["r²SCAN single point, 89 runs (spin-polarised): from 22 s (16 atoms, 576 k-points) to 8.3 min (64 atoms, 144 k-points) on 16 vCPUs, summing to 4.9 h.", "phonopy, phonon spectrum and thermal properties from given force constants (16 atoms): 2 s on 4 vCPUs (AMD EPYC).", "phonopy, phonon density of states from given force constants (16 atoms): 2 s on 4 vCPUs (AMD EPYC).", "phonopy, phonon dispersion from given force constants (16 atoms): 2 s on 4 vCPUs (AMD EPYC).", "Together these used 79 vCPU-hours."]}}